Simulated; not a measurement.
{"formula": "LaIn2", "space_group": "Imma", "property": "phonon-limited electrical resistivity", "method": {"name": "An attempt at harmonic phonons and their coupling to the electrons by linear response in r²SCAN, without spin–orbit coupling, and then at the Boltzmann equation, whose result our own script scales to the converged plasma energy", "program": "dft", "known_error": "In our tests it gave 0.35 to 1.6 times the measured resistivities of 37 compounds, and typically 0.85 times."}, "notes": ["The DFT code relaxed the crystal again in r²SCAN, where its volume is the same. Linear response gave its harmonic phonons and their coupling to the electrons, on a mesh that stands for a supercell 12 Å wide. The electrons' smearing of 0.4 eV, with which the phonons were calculated, can hide a weak charge-density wave. For the sums over the Fermi surface, the phonons and their coupling were interpolated onto a much denser mesh."], "caution": "Some of these results are doubtful; see the notes after them.", "values": {"resistivity_300K_microohm_cm": null}, "structure": {"cell": {"a": 4.778, "b": 7.75, "c": 9.219}, "sites": [["La", "4e", 0, 0.25, 0.0597], ["In", "8h", 0, 0.0536, 0.6597]], "relaxed_in": "r²SCAN", "starting_structure": "a calculated one from the Materials Project"}, "ground_state": {"method": "r²SCAN", "program": "dft", "energy_above_hull_meV_per_atom": 0, "magnetic_order": "ferromagnetic"}, "notes_on_the_results": {"notes": ["No value is given. The ground state has moments, which a run in PBEsol didn't keep, and this calculation is of the crystal without them.", "The run's numbers follow all the same. They may be far off.", "By the Boltzmann equation, phonons give a perfect crystal 87.2 μΩ cm at 300 K, as the inverse of its mean conductivity. It is 96.7 along a, 72.0 along b and 98.5 along c.", "Carriers, in r²SCAN: a plasma energy of 2.80 eV, 0.93 states per eV per atom at the Fermi level, and a root mean square speed of 0.30 × 10⁶ m/s. The plasma energy is a root mean square over directions. It is 2.61 along a, 3.20 along b and 2.53 along c. The density of states is averaged over much less than 0.1 eV, and a mean over that range differs from it.", "Scattering: λ = 0.58, and λ_tr = 0.67 with each collision counted by how much it turns the current. Half of λ_tr comes from phonons under 10.2 meV. The lifetime, by Drude's formula, is 7.18 fs.", "In μΩ cm, the resistivity is 1207 λ_tr over the square of the plasma energy in eV, times 0.99 for how fully 300 K excites the phonons, and times 0.86 for the rest: the current favours the states that scatter least, and the bands change within kT of the Fermi level. With only the temperature and the phonons' excitation changed, as in Ziman's formula, it rises by 0.343% per K at 300 K, and falls to 18.4 μΩ cm at 77 K, where that formula errs high. Half of the resistivity at 77 K comes from phonons under 9.5 meV.", "The mean free path, weighted by the current, is 3.08 nm. A square wire 8 nm wide along b, the best of three directions at right angles, would have 83.2 μΩ cm, if its walls scatter every electron diffusely. Wires in other directions may differ: in our two tests on cubic metals, they gave up to 7% more in NiAl, and about twice as much in ReO₃.", "By Drude's formula, the resistivity is scaled from the plasma energy on the Fermi surface's mesh to the converged one. The mean free path isn't scaled, and its change with the mesh isn't given. With an eighth of the points on the mesh for the Fermi surface, the resistivity comes out within 1%, and the wire's differs by under 1%. The density of states on the mesh for the Fermi surface is 3% above the converged one, so λ is probably about as much too high. The figure that is given for the states at the Fermi level is the converged one, and not the mesh's. The phonons' own mesh wasn't refined. At q = (0, 0.5, 0.5) and q = (0.5, 0.5, 0) in the reciprocal axes of the cell that is given, where a distortion would double the primitive cell, the phonons are merely interpolated, so an instability there could be missed.", "The Fermi level lies on a narrow peak, where the density of states is 38% above its mean over about 0.2 eV either way. The smeared phonons don't feel that peak, and scattering would wash it out, so λ may be too high.", "The remaining notes are on the crystal's structure and ground state.", "Learned potentials relaxed some other structures of this formula and put them higher, and DFT didn't calculate them, so one may still be lower.", "DFT often gives a metal weak moments that the real one lacks, so this one's may not be real."]}, "run_times": {"this_property": ["r²SCAN single point, 2 runs (6 atoms): 6 s (72 k-points) and 19 s (576 k-points) on 4 vCPUs (AMD EPYC).", "r²SCAN relaxation (6 atoms, 256 k-points, 4 steps): 8 s on 16 vCPUs (AMD EPYC).", "r²SCAN DFPT electron–phonon coupling with its ground state, Boltzmann resistivity and Eliashberg equations (6 atoms, 432 k-points, 16-point q-mesh, 8,192-point fine k- and q-mesh): 34 min on 60 vCPUs (Intel Xeon).", "Together these used 34 vCPU-hours."]}}